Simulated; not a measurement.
{"material": "amorphous Ge₂₂Sb₁₄Sn₅Se₅₉", "nominal_atomic_percent": {"Ge": 22.0, "Sb": 14.0, "Se": 59.0, "Sn": 5.0}, "how_its_cells_were_made": "A learned potential (a NEP) cooled 6 melts of about 100 atoms (starting temperature 1200 K) at 0.7 K/ps, under 0.3 GPa, and another, PET-MAD, annealed them. VASP, in r²SCAN+rVV10 without spin, then relaxed each glass's atoms and volume at 0 K. The melts were cooled under a load, which was chosen to bring six trial glasses near their measured densities. So fast a quench leaves more disorder than a real glass has, and the composition may really crystallise or unmix.", "cell": "Number 1 of 6. One cell's values scatter about the glass's.", "atoms_in_the_cell": {"Ge": 22, "Sb": 14, "Se": 59, "Sn": 5}, "structure": {"method": "A learned potential's quench, last relaxed in r²SCAN+rVV10 by our DFT code.", "cubic_cell_side_angstrom": 14.324, "positions_angstrom": {"Ge": [[4.24, 1.53, 9.2], [11.21, 2.46, 0.77], [2.65, 8.04, 2.63], [11.5, 2.1, 7.27], [6.15, 12.9, 2.78], [12.89, 13.12, 1.67], [12.79, 0.03, 12.75], [10.57, 8.85, 4.36], [13.68, 8.75, 8.96], [3.72, 1.1, 13.29], [8.0, 1.58, 8.21], [9.02, 4.67, 0.87], [7.74, 6.52, 12.67], [12.59, 1.47, 3.93], [9.94, 9.15, 7.5], [0.89, 1.7, 7.11], [3.93, 4.95, 3.84], [13.57, 11.49, 10.66], [2.99, 8.62, 9.57], [1.98, 11.87, 13.18], [5.78, 12.19, 13.47], [0.03, 12.94, 5.76]], "Sb": [[12.62, 6.42, 2.3], [1.02, 5.57, 5.39], [1.32, 5.21, 0.04], [11.25, 13.79, 7.65], [10.82, 3.28, 11.19], [6.71, 7.68, 5.16], [8.47, 5.48, 4.44], [2.53, 11.58, 3.12], [9.07, 13.77, 9.51], [10.54, 7.85, 11.01], [4.42, 5.5, 11.86], [9.09, 13.1, 5.75], [8.78, 11.2, 1.03], [6.44, 8.3, 9.35]], "Se": [[12.72, 1.55, 10.67], [9.37, 7.9, 13.58], [11.51, 13.76, 3.64], [8.6, 6.04, 10.5], [7.99, 11.65, 12.86], [4.26, 6.43, 2.02], [0.41, 7.52, 3.66], [14.25, 11.18, 3.0], [5.98, 12.08, 4.97], [4.84, 13.65, 8.77], [13.6, 3.29, 7.78], [0.52, 13.96, 8.14], [7.65, 6.99, 7.46], [11.57, 8.77, 2.16], [6.19, 2.92, 9.13], [9.42, 9.89, 9.89], [7.4, 4.28, 13.52], [11.64, 12.46, 11.49], [2.52, 9.26, 0.66], [9.75, 3.37, 8.38], [13.51, 11.04, 8.31], [3.25, 9.42, 4.41], [12.3, 5.18, 10.49], [1.1, 12.94, 11.13], [11.28, 11.66, 0.48], [13.86, 9.21, 11.35], [11.59, 10.43, 5.75], [7.96, 12.11, 7.88], [11.16, 4.66, 14.11], [8.28, 13.59, 2.03], [2.01, 6.39, 12.12], [5.64, 7.6, 12.81], [5.42, 11.18, 1.29], [4.57, 0.33, 2.79], [0.52, 1.0, 4.77], [2.25, 13.96, 0.07], [4.14, 11.22, 12.09], [5.94, 0.24, 13.19], [2.99, 2.74, 7.46], [1.83, 3.88, 3.57], [5.8, 3.63, 4.03], [3.49, 6.19, 5.82], [11.26, 3.01, 5.08], [4.67, 9.6, 7.9], [2.48, 12.56, 5.61], [13.68, 7.07, 0.0], [1.22, 7.64, 8.08], [13.33, 2.35, 1.86], [8.28, 9.58, 4.33], [2.9, 1.95, 11.14], [7.8, 1.15, 5.84], [11.79, 7.54, 8.23], [8.42, 6.57, 2.09], [10.77, 6.63, 5.17], [4.41, 6.46, 9.38], [9.39, 2.81, 2.29], [10.53, 0.78, 13.64], [3.78, 3.07, 0.28], [0.04, 3.25, 13.37]], "Sn": [[14.27, 9.97, 0.41], [6.07, 2.25, 1.55], [4.93, 0.2, 5.65], [0.28, 3.75, 10.74], [2.63, 12.02, 8.72]]}}, "density": {"method": "The volume that VASP's r²SCAN+rVV10 gave after the learned potential's quench.", "known_error": "It was about 4% under the measured density in 32 chalcogenide glasses and films.", "g_per_cm3": 4.83}, "thermal_conductivity": {"method": "Calculated by the harmonic theory of Allen and Feldman, in r²SCAN+rVV10 without spin, by our plane-wave PAW DFT code. That relaxed the cell's atoms again at its volume, to 0.003 eV/Å, and found its force constants by perturbation theory, at 300 eV and Γ. They were interpolated to 4×4×4 wavevectors, with the long-ranged forces of the Born charges. A mode's diffusivity sums its couplings to the others by the heat flux, and we gave that sum's delta function a Gaussian's standard deviation of 0.36 meV, which is four spacings of the lower half of the modes. The modes have Bose–Einstein statistics, and the structure is frozen at every temperature. Anharmonicity, the long free paths of sound waves, any electrons' heat and a film's interfaces are left out.", "known_error": "It usually reads low, and it failed its check on changes. For about 35 chalcogenide glasses and films at room temperature, it gave a median of about 0.75 of the measured value, and 0.6 to 1.15 for eight in ten. Most bulk selenides read about 0.7, as did Ge₂Sb₂Te₅, the best-measured film, while one laboratory's films and two Te-rich glasses mostly read high. It followed the changes among bulk Ge–Ga–Se glasses, but among like tellurides it did worse than assuming none. Other temperatures are unchecked, and many such glasses soften or crystallise below 600 K.", "cautions": ["Some of these results are doubtful; see the notes after them."], "at_300_k_w_per_m_k": 0.173, "along_x_y_and_z_at_300_k_w_per_m_k": [0.2, 0.141, 0.18], "by_temperature_w_per_m_k": {"100 K": 0.157, "150 K": 0.166, "200 K": 0.17, "250 K": 0.172, "300 K": 0.173, "400 K": 0.175, "500 K": 0.175, "600 K": 0.176}, "notes_on_the_results": {"cautions": ["In this cell, some interpolated modes away from Γ are imaginary, and are left out."]}}, "dielectric_response": {"method": "Perturbation theory in r²SCAN+rVV10 by our DFT code, on one shifted k-point, with the ions' part from the harmonic modes at Γ. One soft mode can dominate that part in a cell.", "known_error": "These weren't checked against measurements, and defect levels in a quenched cell's gap can inflate them. In 99 chalcogenide cells the electronic constant was a median 6% above that of a method in VASP, and the static one 9%. In this cell, the program warned that the k-points may be too few for this response.", "electronic_dielectric_constant": 8.91, "static_dielectric_constant": 23.5, "mean_born_charges_e": {"Ge": 2.41, "Sb": 2.53, "Se": -1.77, "Sn": 3.22}}, "run_times": ["r²SCAN+rVV10 relaxation, perturbation theory with a field and Allen–Feldman sums in our DFT code (100 atoms): 1,046 s on 16 vCPUs (AMD EPYC)."]}